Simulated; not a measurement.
{"formula": "CaMg2VF8", "space_group": "Cmmm", "property": "magnetocrystalline anisotropy and orbital moments", "method": {"name": "r²SCAN with spin–orbit coupling, in the projected form, by second variation", "program": "dft", "known_error": "On insulators with first-row d³ or high-spin d⁵ ions in our tests, it missed the measured anisotropy by up to 0.35 meV per magnetic atom. On eight of those in the DFT code, second variation missed by up to 0.13 meV, which was half of that crystal's measured value, and gave the wrong sign for one with a tiny anisotropy. r²SCAN has no unique form for spins that can tilt. On 60 random magnets with small cells, in the DFT code but with older PAW data and coarser k-meshes, the spin–orbit part in its multicollinear form, which we trust less, differed from the projected form's by a median of 21%, and had the other sign for 6. In the projected form, second variation came within 10% of self-consistent runs for 56 of the 58 of those that had both."}, "notes": ["These values belong to the calculated collinear order, which may well not be the real one, and another order would have others.", "The anisotropy is for 0 K, and includes the dipolar energy. We haven't tested the orbital moments against measurements.", "The remaining notes are on the crystal's structure and ground state.", "In our tests on five chlorides and bromides, the gap in r²SCAN with a U was up to 1.5 eV too narrow. We have tested no fluoride, whose gap may be several eV too narrow.", "r²SCAN+U can choose the wrong magnetic order, or give one to a crystal that really has none."], "caution": "Some of these results are doubtful; see the notes after them.", "structure": {"cell": {"a": 6.82, "b": 6.876, "c": 6.368}, "sites": [["Ca", "2a", 0, 0, 0], ["Mg", "4l", 0, 0.5, 0.2561], ["V", "2d", 0, 0, 0.5], ["F", "4i", 0, 0.322, 0], ["F", "4j", 0, 0.3083, 0.5], ["F", "8o", 0.2123, 0, 0.2656]], "relaxed_in": "r²SCAN+U (U = 1 eV on V)", "starting_structure": "a calculated one from the Alexandria database"}, "values": {"anisotropy_constant_MJ_per_m3": 0.0011, "anisotropy_energy_meV_per_magnetic_atom": 0.001, "easy_axis": "c", "hard_axis": "b", "direction_is_clear_of_the_known_error": false, "spin_magnetisation_T": 0.23, "orbital_moments_μB": {"spins along c": {"V": -0.027}, "spins along a": {"V": -0.025}}}, "ground_state": {"method": "r²SCAN+U", "program": "dft", "energy_above_hull_meV_per_atom": 43, "magnetic_order": "ferromagnetic", "kind_of_order_is_decided_in_this_method": false}, "notes_on_the_results": {"notes": ["Spin–orbit coupling is added to the collinear state by second variation. In r²SCAN the spin moments within atomic spheres are V 2.27 μB. This calculation leaves out the U, so its moments and gap differ from the ground state's. Without spin–orbit coupling, and on a rough k-mesh, the gap is about 2.4 eV.", "The easiest direction comes out as c. Spins along a cost 0.0010 meV per magnetic atom more, and along b, the hardest, 0.0030. The barrier between the first two is K = 0.0011 MJ/m³. K is less than semilocal functionals usually miss by in an insulator, so which direction is easier isn't settled.", "In meV per magnetic atom, the energy along a less that along c is made of +0.0073 from spin–orbit coupling in second variation and −0.0062 from the dipolar fields between the atoms (without a sample's shape). Half the change in each element's spin–orbit energy is Ca +0.0000, Mg +0.0001, V +0.0080, F −0.0008. That splits what two elements cause together equally between them, and would add up to the first part if second order were exact.", "Orbital moments are means over a site's atoms, projected on orthogonalised (Löwdin) atomic orbitals, in second variation, and positive where parallel to the atom's spin.", "The anisotropy field 2|K|/M would be 0.0116 T and the hardness 0.16, but no field, magnetic hardness or energy product is given as a value, since K's sign isn't settled.", "The dipolar part is summed over the spin density of the run without spin–orbit coupling. It leaves out each atom's field on itself, taking an atom to be all the points that lie nearest to it. With touching spheres as the atoms, it would be −0.0059 meV per magnetic atom, in place of −0.0062.", "In its projected form, r²SCAN sees the spin density only along the direction that is being tested, so a tilt of the spins away from that direction has no exchange field.", "The finest k-mesh has 512 points, with a smearing of 0.05 eV. The directions are compared by their free energies at that smearing. The PAW data and the cutoff, of 627 eV, are the defaults of the DFT code.", "The remaining notes are on the crystal's structure and ground state.", "The magnetic order is undecided, since the lowest states are too close to rank with confidence.", "The gap depends on the order: in r²SCAN+U and on the same k-points, another state, with opposed spins and no net moment, has a gap that is 0.12 eV wider."]}, "run_times": {"this_property": ["r²SCAN single point (12 atoms, 64 k-points, spin-polarised): 21 s on 4 vCPUs (Intel Xeon).", "NumPy and SciPy, dipolar sum over the spin density: 12 s on 4 vCPUs (Intel Xeon).", "r²SCAN single point with force-theorem magnetic anisotropy, continued from the converged state, 2 runs (12 atoms, 64 k-points, spin-polarised): 68 s and 2.8 min (512-point k-mesh for the non-self-consistent bands) on 4 vCPUs (Intel Xeon).", "Together these used 18 vCPU-minutes."]}}